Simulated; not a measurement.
{"formula": "BaRh2In5", "space_group": "Immm", "property": "plasma frequency and Fermi velocity", "method": {"name": "r²SCAN", "program": "The DFT code and BoltzTraP2 26.3.1", "known_error": "In our tests on 28 metals, its plasma frequencies missed the measured ones by 13% in the median and were mostly too high, most of all in the magnets Fe and FeSn, at 1.7 and 2.6 times the measured."}, "notes": ["BoltzTraP2 interpolated the bands from 537 irreducible k-points. The sums over the Fermi surface are at 300 K, without spin–orbit coupling. The plasma frequency is Drude's, unscreened. All electrons are taken to have one mean free path λ, which isn't calculated. Correlations that make electrons heavier are left out."], "structure": {"cell": {"a": 4.42, "b": 7.799, "c": 11.217}, "sites": [["Ba", "2a", 0, 0, 0], ["Rh", "4j", 0.5, 0, 0.2708], ["In", "2d", 0.5, 0, 0.5], ["In", "8l", 0, 0.1969, 0.3415]], "relaxed_in": "r²SCAN", "starting_structure": "a calculated one from the Alexandria database"}, "values": {"plasma_frequency_eV": 4.26, "rms_fermi_velocity_1e5_m_per_s": 5.83, "resistivity_times_mean_free_path_1e-16_ohm_m2": 16.3, "lowest_plasma_frequency_eV": 3.6, "highest_plasma_frequency_eV": 5.0, "resistivity_times_mean_free_path_along_best_axis_1e-16_ohm_m2": 12.3, "resistivity_times_mean_free_path_along_worst_axis_1e-16_ohm_m2": 22.4}, "ground_state": {"method": "r²SCAN", "program": "dft", "energy_above_hull_meV_per_atom": 23, "magnetic_order": "none"}, "notes_on_the_results": {"notes": ["The plasma frequency is 5.00 eV along a, 4.07 along c and 3.60 along b, with a root mean square of 4.26. On their own k-mesh, these sums have 0.49 states per eV and atom at the Fermi level.", "The resistivity times λ is 12.3 × 10⁻¹⁶ Ω m² along a, 17.0 along c and 22.4 along b, with a harmonic mean of 16.3."]}, "run_times": {"this_property": ["r²SCAN single point with band energies (8 atoms, 288 k-points, bands at 78 k-points): 25 s on 4 vCPUs (Intel Xeon).", "r²SCAN single point with band energies, 4 runs (8 atoms, 288 k-points): from 15 s (bands at 188 k-points) to 25 s (bands at 537 k-points) on 16 vCPUs (AMD EPYC), summing to 74 s.", "BoltzTraP2, band interpolation and Boltzmann transport, 3 runs (8 atoms, 6 bands): from 5 s (78 irreducible k-points) to 9 s (537 irreducible k-points) on 4 vCPUs (AMD EPYC), summing to 19 s.", "Together these used 23 vCPU-minutes."]}}